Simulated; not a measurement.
{"conductor": "NbAs (TaAs type)", "space_group": "I4_1md (109)", "shape": "a free-standing (001) film whose faces are the two unlike sides of one cut, with the upper ending in Nb", "atoms_in_the_bare_cut's_repeat": "Nb6As6", "nominal_thickness_nm_at_r²SCAN's_lattice": 1.77, "series": ["The (001) films of NbAs (TaAs type) whose faces are the two unlike sides of one cut, with the upper ending in Nb", "Conductors' bare films of about 1.8 nm in thickness"], "about": "The ballistic conductance counts the channels that are open along the current, with the atoms at rest. It's the most that this perfect periodic structure could pass, with ideal contacts, and isn't a resistivity: a real line conducts far less once it's longer than a mean free path, and roughness can scatter its surface's states most.", "method": "Plane-wave PAW DFT in VASP, in r²SCAN, PBEsol and RPBE, at 450 eV, with the datasets As and Nb_pv, about 15 Å of vacuum and no dipole correction. The structure is r²SCAN's, and in PBEsol and RPBE it's scaled evenly to that method's own bulk volume, without being relaxed again. The self-consistent run, which gives the work function, has a Gaussian smearing of 0.06 eV, and k-points that span 60 Å or more. In its fixed potential we took the bands and their slopes at 868 k-points in r²SCAN, on a mesh that is 2 times as fine near the Fermi level. Our own script then continued each level linearly across its cell of that mesh, found the chemical potential at 300 K, and averaged the number of open channels over the electrons' energies. The bulk's values are calculated likewise, along the same direction, with our tests' finer mesh and shorter step, which may still leave them a few per cent too high. The nominal thickness is that of a layer that holds the conductor's atoms at the bulk's mean volume for an atom. The excess energy is at 0 K, over as much of the bulk crystal as its atoms make. 1 fΩ m² is 10⁻¹⁵ Ω m², and one quantum is 77.5 µS.", "structure_found_by": "It's a flat cut through the crystal. It keeps r²SCAN's bulk lattice along its plane, in the shortest repeat. PBEsol relaxed all its atoms, both as cut and from a shaken start with no symmetry. The shaken one ended no lower, to within 5 meV, so r²SCAN then relaxed the other. Longer repeats and other packings weren't searched, so it needn't be the lowest form, and a real film might reconstruct or break up. r²SCAN's relaxation has 0.1 eV of smearing, and k-points that span 40 Å or more. With those it also tried a start with parallel moments and one with mixed signs. The cell is 0.186 eV lower with moments, so it was relaxed again with them, and the other methods start from those. Each method's final run also started from larger moments, whose state is taken, with no further relaxation, if it's over 3 meV lower. Another magnetic order may be lower still.", "tests": "Our sums gave free electrons' exact conductance within 1% in one, two and three dimensions, but they can miscount at a node or a small gap, usually upwards, unless the mesh there is very fine. Several metals' bulk conductances are within about 1% of those that a second code, our DFT code, gave by another method, and CoSi's and CuAl2's within 3%. A finer mesh moved most tested bulks' by at most about 1%. In seven films, of Cu, Ru, Mo, NiAl, MoP, CoSi and NbAs, a cutoff of 600 eV, 5 Å more vacuum, denser k-points or a finer mesh for the bands moved r²SCAN's conductance by at most 1.1%, its excess energy by 0.4% and its work function by 0.03 eV (0.7%). ", "lab_check": "The conductance hasn't been checked against measurements. The work functions missed our check, on 24 clean faces of ten elements, in films of 1.5 nm or more, against Derry, Kern and Worth's recommended values (as arXiv:1902.07811 quotes them). On average r²SCAN's were 0.28 eV (5.9%) off, PBEsol's 0.20 eV (4.2%) and RPBE's 0.41 eV (8.7%), mostly too low, where our mark was 5%. Their changes between faces were 38 to 43% off, against a mark of 35%, though about 89% had the right sign.", "doubts": ["Some of these results are doubtful; see the notes after them."], "results": {"r²SCAN": {"ballistic_conductance_along": {"[010]": {"in_quanta_of_2e2_over_h_per_nm_of_width": 5.24, "per_area_of_the_cross_section_per_fOhm_m2": 0.229, "the_bulk's_per_fOhm_m2": 0.0468, "over_the_bulk's": 4.9, "quanta_with_the_chemical_potential_shifted_by_eV": {"-0.2": 7.04, "-0.1": 6.2, "+0.1": 4.94, "+0.2": 4.76}, "percent_in_the_up_spin": 50, "conductivity_over_the_bulk's_if_all_states_had_one_lifetime": 4.0}, "[100]": {"in_quanta_of_2e2_over_h_per_nm_of_width": 5.12, "per_area_of_the_cross_section_per_fOhm_m2": 0.224, "the_bulk's_per_fOhm_m2": 0.0468, "over_the_bulk's": 4.8, "quanta_with_the_chemical_potential_shifted_by_eV": {"-0.2": 7.84, "-0.1": 7.0, "+0.1": 4.21, "+0.2": 4.63}, "percent_in_the_up_spin": 50, "conductivity_over_the_bulk's_if_all_states_had_one_lifetime": 3.87}}, "density_of_states_at_the_chemical_potential_per_eV_and_atom_of_the_conductor": 0.262, "the_bulk's_density_of_states": 0.0445, "mean_of_the_two_faces'_work_functions_eV": 4.44, "excess_energy_eV_per_atom": 0.246, "excess_energy_per_nominal_surface_J_m2": 1.97, "moments_in_the_atoms'_spheres_muB": {"least": -0.05, "most": 1.23, "sum": 1.26}}, "PBEsol": {"lengths_scaled_by": 0.9915, "ballistic_conductance_along": {"[010]": {"in_quanta_of_2e2_over_h_per_nm_of_width": 7.44, "per_area_of_the_cross_section_per_fOhm_m2": 0.329, "the_bulk's_per_fOhm_m2": 0.0501, "over_the_bulk's": 6.56, "quanta_with_the_chemical_potential_shifted_by_eV": {"-0.2": 9.54, "-0.1": 8.8, "+0.1": 6.0, "+0.2": 4.86}, "percent_in_the_up_spin": 50, "conductivity_over_the_bulk's_if_all_states_had_one_lifetime": 4.69}, "[100]": {"in_quanta_of_2e2_over_h_per_nm_of_width": 7.64, "per_area_of_the_cross_section_per_fOhm_m2": 0.338, "the_bulk's_per_fOhm_m2": 0.0501, "over_the_bulk's": 6.74, "quanta_with_the_chemical_potential_shifted_by_eV": {"-0.2": 9.81, "-0.1": 8.71, "+0.1": 5.85, "+0.2": 5.29}, "percent_in_the_up_spin": 50, "conductivity_over_the_bulk's_if_all_states_had_one_lifetime": 4.43}}, "density_of_states_at_the_chemical_potential_per_eV_and_atom_of_the_conductor": 0.465, "the_bulk's_density_of_states": 0.0483, "mean_of_the_two_faces'_work_functions_eV": 4.47, "excess_energy_eV_per_atom": 0.27, "excess_energy_per_nominal_surface_J_m2": 2.19, "moments_in_the_atoms'_spheres_muB": {"least": -0.02, "most": 0.77, "sum": 0.78}}, "RPBE": {"lengths_scaled_by": 1.0074, "ballistic_conductance_along": {"[010]": {"in_quanta_of_2e2_over_h_per_nm_of_width": 6.2, "per_area_of_the_cross_section_per_fOhm_m2": 0.27, "the_bulk's_per_fOhm_m2": 0.0495, "over_the_bulk's": 5.45, "quanta_with_the_chemical_potential_shifted_by_eV": {"-0.2": 8.57, "-0.1": 7.04, "+0.1": 5.46, "+0.2": 4.67}, "percent_in_the_up_spin": 48, "conductivity_over_the_bulk's_if_all_states_had_one_lifetime": 4.13}, "[100]": {"in_quanta_of_2e2_over_h_per_nm_of_width": 5.93, "per_area_of_the_cross_section_per_fOhm_m2": 0.258, "the_bulk's_per_fOhm_m2": 0.0495, "over_the_bulk's": 5.22, "quanta_with_the_chemical_potential_shifted_by_eV": {"-0.2": 8.85, "-0.1": 7.64, "+0.1": 4.76, "+0.2": 5.25}, "percent_in_the_up_spin": 50, "conductivity_over_the_bulk's_if_all_states_had_one_lifetime": 3.71}}, "density_of_states_at_the_chemical_potential_per_eV_and_atom_of_the_conductor": 0.389, "the_bulk's_density_of_states": 0.0529, "mean_of_the_two_faces'_work_functions_eV": 4.26, "excess_energy_eV_per_atom": 0.218, "excess_energy_per_nominal_surface_J_m2": 1.72, "moments_in_the_atoms'_spheres_muB": {"least": -0.03, "most": 1.04, "sum": 1.06}}, "PBEsol+SOC": {"no_result": "It's magnetic in PBEsol, and we added spin–orbit coupling only where there are no moments."}}, "agreement_on_the_conductance_per_area": {"[010]": {"range_across_methods_as_percent_of_their_mean": 36, "it_is": "above the bulk's in every method"}, "[100]": {"range_across_methods_as_percent_of_their_mean": 41, "it_is": "above the bulk's in every method"}}, "inside_the_film": {"about": "In r²SCAN. The shares of the conductance along [010] weigh each state by its projections on the atoms' spheres, which favour d orbitals.", "layers": 12, "spacings_of_the_top_layers_in_the_bulk_and_here_A": [[0.968, 0.765], [1.978, 2.01], [0.968, 0.983]], "percent_of_the_conductance_by_layer_from_the_top": [["Nb", 23.8], ["As", 1.8], ["Nb", 12.7], ["As", 1.5], ["Nb", 10.3], ["As", 2.0], ["Nb", 12.2], ["As", 1.5], ["Nb", 9.5], ["As", 2.0], ["Nb", 11.8], ["As", 11.0]]}, "structure_in_r²SCAN": {"repeat_A": [[3.4692, 0.0, 0.0], [0.0, 3.4692, 0.0]], "currents'_directions": {"[010]": [1.0, 0.0, 0.0], "[100]": [0.0, -1.0, 0.0]}, "atoms_A": [["As", 1.735, 0.0, 7.46], ["Nb", 0.0, 1.735, 8.46], ["As", 1.735, 1.735, 10.439], ["Nb", 0.0, 0.0, 11.428], ["As", 0.0, 1.735, 13.402], ["Nb", 1.735, 0.0, 14.378], ["As", 0.0, 0.0, 16.355], ["Nb", 1.735, 1.735, 17.327], ["As", 1.735, 0.0, 19.305], ["Nb", 0.0, 1.735, 20.288], ["As", 1.735, 1.735, 22.297], ["Nb", 0.0, 0.0, 23.062]], "their_moments_muB": [0.0, 0.0, 0.0, 0.0, 0.0, 0.01, 0.0, 0.06, 0.0, -0.01, -0.05, 1.22]}, "notes_on_the_results": {"doubts": ["It has moments in r²SCAN, unlike the bulk in these runs. r²SCAN tends to overestimate a metal's moments, so they may be too large or spurious."]}, "run_times": ["r²SCAN relaxation of a bulk crystal, in VASP, 2 runs (4 atoms): 49 to 277 s each on 16 vCPUs (AMD EPYC).", "r²SCAN bands of a bulk crystal, in VASP (4 atoms): 8,225 s on 32 vCPUs (AMD EPYC).", "PBEsol relaxation of a bulk crystal, in VASP, 2 runs (4 atoms): 22 to 97 s each on 16 vCPUs (AMD EPYC, Intel Xeon).", "PBEsol bands of a bulk crystal, in VASP (4 atoms): 2,937 s on 32 vCPUs (AMD EPYC).", "RPBE relaxation of a bulk crystal, in VASP, 2 runs (4 atoms): 27 to 112 s each on 16 vCPUs (AMD EPYC, Intel Xeon).", "RPBE bands of a bulk crystal, in VASP (4 atoms): 5,113 s on 32 vCPUs (AMD EPYC).", "PBEsol bands with spin–orbit coupling of a bulk crystal, in VASP (4 atoms): 16,429 s on 32 vCPUs (AMD EPYC).", "PBEsol relaxation of a film, in VASP, 2 runs (12 atoms): 776 to 1,532 s each on 16 vCPUs (AMD EPYC, Intel Xeon).", "r²SCAN relaxation of a film, in VASP, 2 runs (12 atoms): 1,816 to 2,427 s each on 16 vCPUs (AMD EPYC).", "r²SCAN single point of a film, in VASP, 3 runs (12 atoms): 1,387 to 3,992 s each on 16 vCPUs (AMD EPYC, Intel Xeon).", "r²SCAN bands of a film, in VASP (12 atoms): 10,586 s on 16 vCPUs (AMD EPYC).", "r²SCAN single point of a bulk crystal, in VASP (4 atoms): 92 s on 16 vCPUs (AMD EPYC).", "PBEsol bands of a film, in VASP (12 atoms): 2,597 s on 16 vCPUs (AMD EPYC).", "PBEsol single point of a film, in VASP (12 atoms): 754 s on 16 vCPUs (Intel Xeon).", "PBEsol single point of a bulk crystal, in VASP (4 atoms): 50 s on 16 vCPUs (AMD EPYC).", "RPBE bands of a film, in VASP (12 atoms): 3,848 s on 16 vCPUs (Intel Xeon).", "RPBE single point of a film, in VASP (12 atoms): 622 s on 16 vCPUs (AMD EPYC).", "RPBE single point of a bulk crystal, in VASP (4 atoms): 41 s on 16 vCPUs (AMD EPYC)."]}